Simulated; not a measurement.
{"formula": "Y2AuIn3", "space_group": "Pmm2", "property": "plasma frequency and Fermi velocity", "method": {"name": "r²SCAN", "program": "The DFT code and BoltzTraP2 26.3.1", "known_error": "In our tests on 28 metals, its plasma frequencies missed the measured ones by 13% in the median and were mostly too high, most of all in the magnets Fe and FeSn, at 1.7 and 2.6 times the measured."}, "notes": ["BoltzTraP2 interpolated the bands from 258 irreducible k-points. The sums over the Fermi surface are at 300 K, without spin–orbit coupling. The plasma frequency is Drude's, unscreened. All electrons are taken to have one mean free path λ, which isn't calculated. Correlations that make electrons heavier are left out.", "These are the figures of the magnetic order that is given, and can change much with that order."], "caution": "The crystal's structure or ground state is in some doubt; see the notes after the results.", "structure": {"cell": {"a": 3.607, "b": 4.829, "c": 8.337}, "sites": [["Y", "1a", 0, 0, 0], ["Y", "1b", 0, 0.5, 0.4806], ["Au", "1c", 0.5, 0, 0.3192], ["In", "1c", 0.5, 0, 0.6472], ["In", "1d", 0.5, 0.5, 0.1622], ["In", "1d", 0.5, 0.5, 0.8229]], "relaxed_in": "r²SCAN", "starting_structure": "a calculated one from the Alexandria database"}, "values": {"plasma_frequency_eV": 4.19, "rms_fermi_velocity_1e5_m_per_s": 5.53, "resistivity_times_mean_free_path_1e-16_ohm_m2": 16.7, "lowest_plasma_frequency_eV": 3.62, "highest_plasma_frequency_eV": 4.97, "resistivity_times_mean_free_path_along_best_axis_1e-16_ohm_m2": 12.2, "resistivity_times_mean_free_path_along_worst_axis_1e-16_ohm_m2": 23.4, "spin_polarisation_of_current_percent": -5}, "ground_state": {"method": "r²SCAN", "program": "dft", "energy_above_hull_meV_per_atom": 61, "magnetic_order": "ferromagnetic", "kind_of_order_is_decided_in_this_method": false}, "notes_on_the_results": {"notes": ["The plasma frequency is 4.97 eV along a, 3.85 along b and 3.62 along c, with a root mean square of 4.19.", "The resistivity times λ is 12.2 × 10⁻¹⁶ Ω m² along a, 18.2 along b and 23.4 along c, with a harmonic mean of 16.7.", "The mean plasma frequency is 2.88 eV for the majority spin and 3.04 eV for the minority spin, which add in squares. In these sums the two spins have 0.24 and 0.30 states per eV and atom, with root-mean-square velocities of 5.70 and 5.38 × 10⁵ m/s. With one relaxation time, the current's spin polarisation is 5%, in favour of the minority spin.", "The remaining notes are on the crystal's structure and ground state.", "The magnetic order is undecided, since a rougher run with opposed spins, which are slight within the atomic spheres, ended near or below parallel spins and wasn't followed up. DFT often gives a metal weak moments that the real one lacks, so this one's may not be real."]}, "run_times": {"this_property": ["r²SCAN single point with band energies, 3 runs (6 atoms, 600 k-points, spin-polarised): from 23 s (bands at 100 k-points) to 54 s (bands at 320 k-points) on 16 vCPUs (AMD EPYC), summing to 1.7 min.", "BoltzTraP2, band interpolation and Boltzmann transport, 2 runs (6 atoms, 8 bands): 9 s (100 irreducible k-points) and 10 s (258 irreducible k-points) on 4 vCPUs.", "Together these used 28 vCPU-minutes."]}}